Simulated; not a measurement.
{"formula": "Ti3TeO8", "space_group": "P1", "property": "band gap under pressure", "method": {"name": "r²SCAN, from cells of slightly less and more volume with the shape and atoms relaxed, at 0 K", "program": "dft", "known_error": "In our tests of r²SCAN on nine mostly stiff crystals without moments, the gap's dE/d ln V was on average 1.0 eV from the measured one and its dE/dP 7 meV per GPa, though a soft crystal's error per GPa can be many times that."}, "notes": ["The slopes leave out spin–orbit coupling, which can change them.", "The remaining notes are on the crystal's structure and ground state.", "In a wide-gap oxide of Ti, V, Nb, Ta, Mo or W, the gap in r²SCAN is typically 0 to 15% below the measured edge of absorption, by our tests."], "caution": "Some of these results are doubtful; see the notes after them.", "values": {"gap_slope_with_pressure_meV_per_GPa": -15.4, "gap_slope_with_log_volume_eV": 0.12, "least_direct_gap_slope_with_log_volume_eV": -0.21, "hydrostatic_bulk_modulus_GPa": 7.5}, "structure": {"cell": {"a": 5.385, "b": 5.452, "c": 7.682, "alpha": 84.19, "beta": 85.38, "gamma": 76.59}, "sites": [["Ti", "1a", 0, 0, 0], ["Ti", "1a", 0.1795, 0.4974, 0.7524], ["Ti", "1a", 0.4777, 1.0038, 0.2561], ["Te", "1a", 0.7536, 0.4003, 0.4919], ["O", "1a", 0.0982, 0.1935, 0.8117], ["O", "1a", 0.0973, 0.678, 0.9435], ["O", "1a", 0.1498, 0.0395, 0.1947], ["O", "1a", 0.5214, 0.4858, 0.6837], ["O", "1a", 0.4903, 0.2165, 0.4125], ["O", "1a", 0.6211, 0.6725, 0.3305], ["O", "1a", 0.6591, 0.0794, 0.0567], ["O", "1a", 0.971, 0.624, 0.5826]], "relaxed_in": "r²SCAN", "starting_structure": "a calculated one from the Alexandria database"}, "ground_state": {"method": "r²SCAN", "program": "dft", "energy_above_hull_meV_per_atom": 137, "band_gap_eV": 3.69, "band_gap_with_spin_orbit_eV": 3.68, "magnetic_order": "none"}, "notes_on_the_results": {"notes": ["With 2% less and more volume (steps of 0.02 in ln V), and the shape and atoms relaxed, the pressure changes by +0.16 and −0.14 GPa, which is a bulk modulus of 7.5 GPa. Each 1% of volume changes a by 0.16%, b by 0.35% and c by 0.42%, and the angles too.", "The r²SCAN gap changes by −4 meV when squeezed and by +1 meV when stretched, so dE/d ln V is 0.12 eV and dE/dP is −15.4 meV per GPa. The two sides differ, so that slope is rough.", "The least direct gap changes by +3 meV when squeezed and by −6 meV when stretched, so its dE/d ln V is −0.21 eV and its dE/dP is 27.8 meV per GPa. The two sides differ, so that slope is rough.", "A slope of under 1 eV in the volume is within the method's error, so even its sign is unsure."]}, "run_times": {"this_property": ["r²SCAN relaxation in a fixed cell, 11 runs (12 atoms, 196 k-points): from 28 s (4 steps) to 58 s (7 steps) on 16 vCPUs, summing to 7.4 min.", "r²SCAN single point with band energies, 3 runs (12 atoms, 60 k-points, bands at 98 k-points): 12 s each on 16 vCPUs (AMD EPYC), summing to 36 s.", "Together these used 2.1 vCPU-hours."]}}